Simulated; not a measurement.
{"formula": "Ni9Ge2Si", "space_group": "P4/mmm", "property": "magnetic moments under pressure", "method": {"name": "r²SCAN, from cells of slightly less and more volume with the shape and atoms relaxed, at 0 K", "program": "dft", "known_error": "In our tests of r²SCAN on three strongly magnetic metals, the net moment's fall with pressure was within 12% of the measured one in two of them, but three times too small in YFe₂, and in 29 crystals whose d ln m/d ln V was 1 or more, another meta-GGA found no magnetic order in half, and typically differed by a factor of two in the rest."}, "caution": "The crystal's structure or ground state is in some doubt; see the notes after the results.", "structure": {"cell": {"a": 3.51, "c": 10.531}, "sites": [["Ni", "1a", 0, 0, 0], ["Ni", "2e", 0, 0.5, 0.5], ["Ni", "2g", 0, 0, 0.331], ["Ni", "4i", 0, 0.5, 0.161], ["Ge", "2h", 0.5, 0.5, 0.3312], ["Si", "1c", 0.5, 0.5, 0]], "relaxed_in": "r²SCAN", "starting_structure": "a calculated one from the Alexandria database"}, "values": {"log_moment_slope_with_log_volume": null, "hydrostatic_bulk_modulus_GPa": 222}, "ground_state": {"method": "r²SCAN", "program": "dft", "energy_above_hull_meV_per_atom": 0, "magnetic_order": "ferromagnetic", "kind_of_order_is_decided_in_this_method": false}, "notes_on_the_results": {"notes": ["With 2% less and more volume (steps of 0.02 in ln V), and the shape and atoms relaxed, in the same magnetic order, the pressure changes by +4.66 and −4.23 GPa, which is a bulk modulus of 222 GPa. Each 1% of volume changes a by 0.33% and c by 0.34%.", "The moments are too weak for a slope, at 0.041 μB per atom. From the squeezed cell to the stretched one, the integral of the spin density's size is 0.035, 0.041 and 0.047 μB per atom.", "The remaining notes are on the crystal's structure and ground state.", "The magnetic order is undecided, since no order with opposed spins was tried. DFT often gives a metal weak moments that the real one lacks, so this one's may not be real."]}, "run_times": {"this_property": ["r²SCAN relaxation in a fixed cell, 7 runs (12 atoms, 726 k-points, spin-polarised): from 16 s (2 steps) to 65 s (3 steps) on 16 vCPUs, summing to 4.5 min."]}}